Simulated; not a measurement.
{"material": "amorphous SiO₂/largely crystalline HfO₂ with an oxide layer of 50% Ca and 50% La", "family": "dipole layers between amorphous silica and largely crystalline hafnia", "design": {"dopant": "Ca", "codopant": "La", "share": 50}, "added_cations_1e14_per_cm2": {"Ca": 3.63, "La": 3.63}, "method": "Learned potentials made this structure. NEP89 quenched the two films, and PET-MAD relaxed them, and then, with every mass set to 25 u, melted the middle of the stack at 5000 K, held it at 3200 K for 4.5 ps, cooled it to 1400 K in 9 ps and then to 100 K, and relaxed it. r²SCAN at 500 eV (PAW, Γ point, dipole correction) then relaxed it for up to 12 steps, towards 0.12 eV/Å. Atoms tagged 0 stayed where the potentials put them, and those tagged 2 moved as one body. The undoped stacks' and crystalline oxides' values were calculated beforehand in the DFT code, with the same PAW files. A threshold shift is the vacuum step of a blank, which is the same stack with a layer of HfO₂, less this stack's.", "check_against_measurements": "This method missed its check: for six elements, differences between mean shifts were 0.32 V off, where 0.25 was allowed and predicting no change gives 0.44. That supports a large change's direction, and not its size. The other quantities are unchecked. No measured shift was compared for Ca.", "limits": "There is no silicon channel, gate metal or fixed charge, and the layer was put at the interface by hand. The potentials have no explicit long-range electrostatics. PET-MAD's energies favour large dipoles more than r²SCAN's do, so it probably exaggerates differences between layers. The slab's free faces can set its gap. The melt's height is fixed by an assumed volume for each oxide, which the added thickness mostly repeats.", "note": "This is one small glass. Its step scatters from glass to glass by 0.6 to 1.2 V, depending on the layer, so only the mean of many is a prediction. A state's shares are as the DFT code divides it among the atoms, and another division would give other shares.", "zero_of_the_shifts": "The blank only adds HfO₂ to HfO₂, which should shift nothing, yet its vacuum step lies 0.26 ± 0.05 V from that of the stack with no layer, for an unknown cause. So the zero of these shifts is unsure by about that much, and those from the blank were mostly more negative than the measured ones.", "threshold_shift_of_all_cells_V": {"mean": -0.722, "standard_error": 0.076, "cells": 127, "mean_from_the_stack_with_no_layer": -0.454}, "r2SCAN": {"vacuum_step_hafnia_less_silica_eV": -1.255, "slab_gap_eV": 4.108, "highest_filled_state_shares": {"O": 0.95, "Si": 0.0, "Hf": 0.05, "Ca": 0.0, "La": 0.0}, "lowest_empty_state_shares": {"O": 0.44, "Si": 0.0, "Hf": 0.56, "Ca": 0.0, "La": 0.0}, "threshold_shift_V": -0.304, "largest_force_left_eV_per_angstrom": 0.066, "dopants": {"Ca": {"effective_coordination_number": 4.84, "oxygen_bond_angstrom": 2.374, "share_of_its_oxygens_on_Si": 0.43, "share_of_its_oxygens_on_Hf": 0.67}, "La": {"effective_coordination_number": 4.81, "oxygen_bond_angstrom": 2.362, "share_of_its_oxygens_on_Si": 0.62, "share_of_its_oxygens_on_Hf": 0.48}}, "Si_O_Si_bridges": 40, "oxygens_on_one_Si": 16, "O_O_bonds": 0}, "structure_from_the_learned_potentials": {"cell_angstrom": [10.5, 10.5, 29.0], "elements": "O O Si O O O O Si Si O O Si O O O Si O O Si Si Si O O Si O O O Si O O Si Si O O O O O Si Si O O O Si Si O O Si O O Si O O O O O O O O O Si O Si Si O O O O Si Si O O Si O Hf O Hf O Hf Hf O O Hf Hf O O O O Hf O O O O O O O Hf O Hf O Hf O Hf O O Hf O O Hf O O O Hf O Hf O O O O O Hf O O O Hf O O O O Hf Hf O Hf Hf Hf O O O Hf O O O O O Hf O O O Ca O Ca O O La O La O O Ca La O Ca La", "tags": "011101000101001110010010000011001100010010101110111010100001101011110111112211121121222211222112111112122111222222221111121112121221121222211222111111111111111111", "positions_angstrom": [[2.293, 9.936, 7.15], [7.145, 0.243, 10.488], [4.829, 7.261, 12.198], [2.696, 5.136, 10.903], [10.026, 10.475, 7.356], [8.818, 6.892, 12.229], [7.614, 9.796, 6.047], [3.198, 8.731, 6.556], [0.568, 2.601, 8.624], [5.653, 1.833, 11.961], [9.346, 1.275, 5.259], [4.248, 1.639, 11.164], [1.461, 1.271, 8.631], [9.196, 4.045, 5.39], [7.558, 4.704, 13.142], [6.53, 6.693, 9.687], [5.664, 3.499, 14.531], [6.15, 9.936, 8.202], [1.002, 10.329, 8.05], [7.188, 4.141, 14.606], [3.392, 6.002, 7.432], [3.493, 7.612, 7.709], [9.428, 4.431, 11.36], [0.441, 7.893, 5.756], [5.853, 1.203, 6.241], [0.282, 7.858, 7.398], [1.754, 5.787, 7.499], [6.083, 5.442, 6.698], [7.6, 7.874, 9.589], [4.557, 0.399, 10.076], [0.398, 6.431, 8.208], [9.341, 2.633, 6.18], [7.134, 5.505, 10.644], [3.869, 2.929, 10.29], [2.081, 8.043, 5.484], [0.166, 2.857, 7.082], [4.703, 9.292, 6.074], [3.009, 4.135, 9.67], [6.062, 10.117, 6.586], [10.09, 9.16, 5.175], [7.243, 0.047, 13.19], [6.029, 2.026, 8.702], [4.057, 3.605, 14.556], [9.2, 10.286, 5.95], [0.876, 9.497, 9.44], [1.544, 3.742, 9.162], [2.566, 8.78, 13.808], [9.614, 5.577, 7.612], [2.369, 7.581, 14.931], [7.101, 1.042, 11.94], [9.809, 2.484, 9.641], [6.267, 6.156, 8.141], [4.214, 5.884, 12.791], [4.55, 5.86, 6.231], [3.069, 0.977, 11.987], [10.116, 6.56, 5.244], [7.469, 5.895, 5.925], [5.995, 3.833, 6.702], [8.076, 2.392, 7.159], [6.018, 0.525, 9.356], [6.062, 7.689, 13.086], [9.087, 5.544, 6.036], [9.628, 2.83, 11.238], [3.85, 4.76, 8.402], [1.538, 5.532, 13.321], [3.288, 3.566, 13.098], [5.161, 7.19, 10.572], [2.833, 5.068, 12.507], [6.465, 2.39, 7.184], [8.283, 2.118, 11.822], [0.298, 6.688, 9.753], [8.243, 5.408, 11.844], [6.252, 4.53, 20.17], [10.127, 9.646, 16.778], [4.701, 0.565, 21.816], [8.193, 1.826, 23.395], [4.42, 9.389, 17.126], [8.678, 7.793, 19.928], [1.228, 5.292, 19.383], [6.439, 2.978, 23.824], [0.009, 7.007, 19.634], [6.124, 8.868, 17.945], [9.939, 4.412, 22.292], [8.907, 8.392, 17.94], [4.7, 5.814, 21.81], [9.946, 0.536, 23.769], [1.19, 0.57, 21.811], [4.695, 7.074, 23.392], [9.98, 4.469, 20.223], [8.115, 2.399, 19.135], [9.949, 8.227, 23.822], [8.196, 8.542, 22.008], [4.698, 8.541, 22.003], [7.026, 9.244, 19.89], [8.913, 4.634, 17.618], [4.694, 1.826, 23.395], [9.782, 0.6, 18.048], [4.552, 5.607, 19.631], [8.074, 2.897, 15.18], [8.316, 6.474, 16.911], [3.459, 2.336, 15.4], [1.191, 1.827, 23.394], [3.593, 8.342, 12.516], [1.19, 3.294, 22.002], [1.192, 7.077, 23.388], [7.028, 0.216, 17.709], [4.198, 4.625, 17.929], [2.704, 3.582, 17.055], [6.45, 0.536, 23.766], [4.693, 3.288, 22.0], [2.942, 5.785, 23.754], [9.946, 9.664, 22.295], [8.189, 5.82, 21.811], [2.942, 4.407, 22.29], [8.19, 3.293, 22.004], [1.185, 5.818, 21.808], [1.762, 5.725, 17.3], [2.884, 4.36, 20.215], [1.014, 3.793, 15.63], [1.189, 5.843, 15.295], [2.664, 6.874, 19.603], [2.943, 8.224, 23.82], [1.535, 9.123, 17.644], [8.232, 0.451, 19.312], [7.729, 6.368, 18.925], [6.444, 5.785, 23.768], [8.827, 9.936, 15.373], [6.443, 8.226, 23.825], [2.817, 0.012, 16.682], [6.449, 9.66, 22.298], [8.201, 0.569, 21.813], [1.527, 8.49, 19.582], [8.148, 4.344, 19.482], [6.442, 4.411, 22.294], [9.913, 6.831, 15.672], [9.941, 2.978, 23.822], [2.943, 0.535, 23.762], [8.195, 7.074, 23.396], [2.942, 2.976, 23.82], [5.159, 7.193, 18.62], [9.855, 9.542, 20.181], [1.195, 8.544, 21.998], [9.94, 5.786, 23.764], [2.946, 9.66, 22.295], [1.316, 9.381, 12.96], [1.162, 3.415, 18.416], [3.166, 10.041, 14.686], [7.049, 0.88, 15.341], [2.725, 9.878, 20.191], [4.022, 6.763, 16.62], [0.917, 0.558, 15.932], [3.471, 4.887, 15.385], [1.587, 1.424, 13.683], [6.832, 7.874, 16.369], [9.863, 2.689, 16.836], [7.238, 5.44, 15.571], [0.362, 2.318, 12.105], [2.172, 1.751, 19.965], [7.928, 8.22, 14.012], [2.976, 1.623, 17.827], [2.617, 9.593, 10.829], [9.537, 8.394, 10.434]]}, "structure_after_r2SCAN": {"cell_angstrom": [10.5, 10.5, 29.0], "elements": "O O Si O O O O Si Si O O Si O O O Si O O Si Si Si O O Si O O O Si O O Si Si O O O O O Si Si O O O Si Si O O Si O O Si O O O O O O O O O Si O Si Si O O O O Si Si O O Si O Hf O Hf O Hf Hf O O Hf Hf O O O O Hf O O O O O O O Hf O Hf O Hf O Hf O O Hf O O Hf O O O Hf O Hf O O O O O Hf O O O Hf O O O O Hf Hf O Hf Hf Hf O O O Hf O O O O O Hf O O O Ca O Ca O O La O La O O Ca La O Ca La", "tags": "011101000101001110010010000011001100010010101110111010100001101011110111112211121121222211222112111112122111222222221111121112121221121222211222111111111111111111", "positions_angstrom": [[2.293, 9.936, 7.15], [7.162, 0.282, 10.489], [4.986, 7.436, 12.112], [2.782, 5.196, 10.858], [10.026, 10.475, 7.356], [8.948, 7.032, 12.151], [7.614, 9.796, 6.047], [3.198, 8.731, 6.556], [0.568, 2.601, 8.624], [5.635, 1.866, 11.947], [9.346, 1.275, 5.259], [4.259, 1.674, 11.113], [1.461, 1.271, 8.631], [9.196, 4.045, 5.39], [7.769, 4.908, 13.149], [6.586, 6.772, 9.63], [5.923, 3.646, 14.477], [6.15, 9.936, 8.202], [1.002, 10.329, 8.05], [7.415, 4.354, 14.612], [3.392, 6.002, 7.432], [3.493, 7.612, 7.709], [9.5, 4.535, 11.264], [0.441, 7.893, 5.756], [5.853, 1.203, 6.241], [0.282, 7.858, 7.398], [1.754, 5.787, 7.499], [6.083, 5.442, 6.698], [7.658, 7.931, 9.421], [4.572, 0.403, 10.068], [0.398, 6.431, 8.208], [9.341, 2.633, 6.18], [7.195, 5.638, 10.646], [3.892, 2.944, 10.225], [2.081, 8.043, 5.484], [0.166, 2.857, 7.082], [4.703, 9.292, 6.074], [3.01, 4.149, 9.656], [6.062, 10.117, 6.586], [10.09, 9.16, 5.175], [7.357, 0.218, 13.179], [6.029, 2.026, 8.702], [4.314, 3.755, 14.465], [9.2, 10.286, 5.95], [0.924, 9.496, 9.427], [1.534, 3.744, 9.19], [2.763, 8.962, 13.767], [9.614, 5.577, 7.612], [2.636, 7.756, 14.884], [7.113, 1.152, 11.903], [9.807, 2.476, 9.633], [6.267, 6.156, 8.141], [4.404, 6.034, 12.673], [4.55, 5.86, 6.231], [3.041, 1.065, 11.907], [10.116, 6.56, 5.244], [7.469, 5.895, 5.925], [5.995, 3.833, 6.702], [8.076, 2.392, 7.159], [6.03, 0.528, 9.349], [6.239, 7.868, 12.965], [9.087, 5.544, 6.036], [9.609, 2.922, 11.202], [3.85, 4.76, 8.402], [1.752, 5.705, 13.263], [3.505, 3.708, 13.027], [5.251, 7.355, 10.483], [3.029, 5.206, 12.444], [6.465, 2.39, 7.184], [8.194, 2.317, 11.73], [0.302, 6.711, 9.745], [8.363, 5.552, 11.787], [6.622, 4.81, 20.044], [10.455, 9.844, 16.604], [5.086, 0.894, 21.688], [8.578, 2.156, 23.267], [4.755, 9.692, 16.985], [9.049, 8.086, 19.809], [1.592, 5.593, 19.257], [6.824, 3.307, 23.696], [0.377, 7.313, 19.498], [6.433, 9.158, 17.833], [10.324, 4.741, 22.165], [9.215, 8.656, 17.816], [5.085, 6.144, 21.683], [10.331, 0.865, 23.642], [1.575, 0.899, 21.684], [5.08, 7.403, 23.264], [10.352, 4.782, 20.107], [8.548, 2.674, 19.009], [10.334, 8.556, 23.694], [8.581, 8.872, 21.881], [5.083, 8.87, 21.876], [7.369, 9.536, 19.782], [9.276, 4.922, 17.516], [5.079, 2.156, 23.267], [10.068, 0.79, 17.878], [4.924, 5.874, 19.492], [8.344, 3.146, 15.184], [8.596, 6.73, 16.829], [3.722, 2.496, 15.322], [1.576, 2.156, 23.266], [3.752, 8.501, 12.463], [1.575, 3.623, 21.875], [1.577, 7.407, 23.261], [7.336, 0.503, 17.605], [4.529, 4.896, 17.801], [3.025, 3.814, 16.962], [6.835, 0.866, 23.639], [5.078, 3.618, 21.872], [3.328, 6.114, 23.627], [10.331, 9.993, 22.168], [8.574, 6.149, 21.684], [3.327, 4.737, 22.162], [8.576, 3.622, 21.877], [1.57, 6.147, 21.681], [2.074, 5.957, 17.19], [3.262, 4.673, 20.098], [1.307, 3.998, 15.556], [1.432, 6.06, 15.222], [3.03, 7.174, 19.438], [3.328, 8.554, 23.693], [1.881, 9.403, 17.519], [8.583, 0.718, 19.183], [8.083, 6.646, 18.845], [6.829, 6.114, 23.64], [9.145, 10.184, 15.231], [6.828, 8.556, 23.698], [3.145, 0.304, 16.562], [6.834, 9.989, 22.17], [8.586, 0.898, 21.686], [1.898, 8.798, 19.455], [8.527, 4.619, 19.371], [6.827, 4.741, 22.167], [10.176, 7.092, 15.586], [10.326, 3.308, 23.694], [3.328, 0.864, 23.635], [8.58, 7.404, 23.268], [3.327, 3.305, 23.692], [5.518, 7.456, 18.477], [10.226, 9.838, 20.056], [1.58, 8.873, 21.87], [10.325, 6.115, 23.637], [3.331, 9.989, 22.168], [1.453, 9.485, 12.979], [1.525, 3.671, 18.355], [3.383, 10.241, 14.582], [7.34, 1.123, 15.3], [3.117, 10.167, 20.066], [4.344, 6.978, 16.494], [1.208, 0.841, 15.862], [3.761, 5.06, 15.274], [1.711, 1.647, 13.645], [7.139, 8.166, 16.245], [10.177, 2.912, 16.803], [7.416, 5.652, 15.583], [0.273, 2.361, 12.132], [2.626, 2.064, 19.871], [8.101, 8.444, 13.933], [3.337, 1.884, 17.751], [2.626, 9.646, 10.828], [9.544, 8.478, 10.339]]}, "run_times": ["melt and quench of 2 cells with the learned potential PET-MAD, 64 runs (162 atoms): 2,109 to 5,651 s each on 4 vCPUs (AMD EPYC, Intel Xeon).", "r²SCAN relaxation, 128 runs (162 atoms): 99 to 1,797 s each on 16 vCPUs (AMD EPYC, Intel Xeon).", "HSE06 single point, 4 runs (162 atoms): 420 to 709 s each on 16 vCPUs (AMD EPYC)."]}